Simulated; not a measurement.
{"formula": "La2SiO4(CN2)", "space_group": "P2_1/c", "property": "spin–orbit splittings at the band edges", "method": {"name": "r²SCAN with spin–orbit coupling", "program": "dft", "known_error": "In our tests on 11 semiconductors with no atom heavier than tellurium, r²SCAN's split-off energies were typically 5% under the measured ones (in Carrier and Wei, arXiv:cond-mat/0403409), while its gaps are usually too narrow, and its spin splittings have had only one test against measurement (Sakano et al., arXiv:1205.3005)."}, "notes": ["The bands, and so the gap, were made self-consistent with spin–orbit coupling, with no atom moved.", "The crystal has an inversion, which with time reversal keeps every level twofold, so no band's spins are split.", "Coordinates of k are in the reciprocal axes of the conventional cell.", "The remaining notes are on the crystal's structure and ground state.", "The gap in r²SCAN is typically 20 to 30% too narrow, by our tests."], "values": {"r²SCAN_gap_without_the_coupling_eV": 4.31, "r²SCAN_gap_with_the_coupling_eV": 4.28, "valence_top_at": "zone-boundary point k = (0.5, 0, 0)", "conduction_bottom_at": "zone-boundary point k = (0.5, 0, 0)", "valence_spin_splitting_meV": 0, "valence_spin_splitting_coefficient_α_eV_Å": 0, "conduction_spin_splitting_meV": 0, "conduction_spin_splitting_coefficient_α_eV_Å": 0}, "structure": {"cell": {"a": 6.521, "b": 12.83, "c": 6.663, "beta": 105.29}, "sites": [["La", "4e", 0.0296, 0.1455, 0.3288], ["La", "4e", 0.4128, 0.5987, 0.7188], ["Si", "4e", 0.0919, 0.0994, 0.811], ["C", "4e", 0.4736, 0.6524, 0.2337], ["O", "4e", 0.0246, 0.6656, 0.5425], ["O", "4e", 0.1062, 0.5517, 0.8704], ["O", "4e", 0.222, 0.18, 0.7022], ["O", "4e", 0.2536, 0.007, 0.9122], ["N", "4e", 0.3708, 0.7048, 0.3266], ["N", "4e", 0.4261, 0.0982, 0.3593]], "relaxed_in": "r²SCAN", "starting_structure": "a calculated one from the Materials Project"}, "ground_state": {"method": "r²SCAN", "program": "dft", "energy_above_hull_meV_per_atom": 0, "magnetic_order": "none"}, "notes_on_the_results": {"notes": ["Without the coupling, neither edge is a threefold level that lies clear of the other bands, so no split-off energy is given."]}, "run_times": {"this_property": ["r²SCAN+SOC single point with band energies (40 atoms, 18 k-points, with a search for the band edges over many further k-points): 60 s on 16 vCPUs (AMD EPYC)."]}}